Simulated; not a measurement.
{"formula": "Sr3ScV2O9", "space_group": "P-3m1", "property": "magnetocrystalline anisotropy and orbital moments", "method": {"name": "r²SCAN with spin–orbit coupling, by second variation with a local stand-in for r²SCAN's exchange–correlation kernel in the spins' response", "program": "dft", "known_error": "On 20 ferromagnetic metals in our tests, given their measured structures and orders, it had the measured easy direction for 15 and the anisotropy constant within a factor of two for 10, but another order can reverse its sign."}, "notes": ["These values belong to the calculated collinear order, which may well not be the real one, and another order would have others.", "The finest k-mesh has 1,920 points, with 105 empty bands and a smearing of 0.1 eV.", "An element's sites are numbered as they come in the structure.", "The remaining notes are on the crystal's structure and ground state.", "r²SCAN+U can choose the wrong magnetic order, or give one to a crystal that really has none.", "A U can give moments to a compound with one d electron that really has none, as it does the metal SrVO₃, and VO₂, whose ions really pair."], "caution": "The crystal's structure or ground state is in some doubt; see the notes after the results.", "values": {"anisotropy_constant_MJ_per_m3": null}, "structure": {"cell": {"a": 5.522, "c": 6.773}, "sites": [["Sr", "1a", 0, 0, 0], ["Sr", "2d", "1/3", "2/3", 0.3268], ["Sc", "1b", 0, 0, 0.5], ["V", "2d", "1/3", "2/3", 0.8337], ["O", "3e", 0.5, 0, 0], ["O", "6i", 0.174, 0.826, 0.6788]], "relaxed_in": "r²SCAN+U (U = 1 eV on V)", "starting_structure": "a calculated one from the Alexandria database"}, "ground_state": {"method": "r²SCAN+U", "program": "dft", "energy_above_hull_meV_per_atom": 50, "magnetic_order": "ferromagnetic", "kind_of_order_is_decided_in_this_method": false}, "notes_on_the_results": {"notes": ["None of the figures below is given as a value, since it is an oxide or a halide that comes out as a metal, which is often false and then spoils the anisotropy.", "Spin–orbit coupling is added to the collinear state by second variation. In r²SCAN the spin moments within atomic spheres are V 0.42, O1 −0.03 μB. This calculation leaves out the U, so its moments and gap differ from the ground state's. The net spin moment gives μ₀M = 0.07 T.", "The spins come out lying in the plane at right angles to [−0.05 −0.03 1]. Along [−0.05 −0.03 1] they cost 0.0059 meV per magnetic atom more, so K = −0.0106 MJ/m³, to within about 0.0017 from the k-points and their smearing. The order has less symmetry than the crystal, and these directions are for one of its domains.", "Orbital moments within atomic spheres, in second variation, with the spins along [−0.05 −0.03 1] and then along [1 0.50 0.03], and positive where parallel to the atom's spin: V −0.013 and −0.016 μB.", "The remaining notes are on the crystal's structure and ground state.", "The magnetic order is undecided, since the lowest states are too close to rank with confidence.", "The ground state's Fermi level lies about 0.7 eV above a gap of about 0.9 eV, with 1 electron between them for every 15 atoms.", "The crystal comes out as a metal with its U, which suits insulators: a U favours moments, and an order of charges or orbitals that would open a gap can be missed."]}, "run_times": {"this_property": ["r²SCAN single point with force-theorem magnetic anisotropy, 2 runs (15 atoms, 240 k-points, spin-polarised): 54 s and 5.1 min (1,920-point k-mesh for the non-self-consistent bands) on 16 vCPUs.", "pymatgen, Ewald sums of magnetic dipoles: 1 s on 4 vCPUs (AMD EPYC).", "Together these used 96 vCPU-minutes."]}}